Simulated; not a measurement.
{"formula": "TiMnRu2", "space_group": "Fm-3m", "property": "plasma frequency and Fermi velocity", "method": {"name": "r²SCAN", "program": "The DFT code and BoltzTraP2 26.3.1", "known_error": "In our tests on 28 metals, its plasma frequencies missed the measured ones by 13% in the median and were mostly too high, most of all in the magnets Fe and FeSn, at 1.7 and 2.6 times the measured."}, "notes": ["BoltzTraP2 interpolated the bands from 213 irreducible k-points. The sums over the Fermi surface are at 300 K, without spin–orbit coupling, averaged over magnetic domains. The plasma frequency is Drude's, unscreened. All electrons are taken to have one mean free path λ, which isn't calculated. Correlations that make electrons heavier are left out.", "These are the figures of the magnetic order that is given, and can change much with that order.", "The remaining notes are on the crystal's structure and ground state.", "r²SCAN can give a metal moments that are too large, or that the real one lacks, and can choose the wrong order."], "caution": "The crystal's structure or ground state is in some doubt; see the notes after the results.", "values": {"plasma_frequency_eV": 3.49, "rms_fermi_velocity_1e5_m_per_s": 3.04, "resistivity_times_mean_free_path_1e-16_ohm_m2": 13.2}, "structure": {"cell": {"a": 6.07}, "sites": [["Ti", "4a", 0, 0, 0], ["Mn", "4b", 0.5, 0.5, 0.5], ["Ru", "8c", 0.25, 0.25, 0.25]], "relaxed_in": "r²SCAN", "starting_structure": "a calculated one from the Alexandria database"}, "ground_state": {"method": "r²SCAN", "program": "dft", "energy_above_hull_meV_per_atom": 32, "magnetic_order": "antiferromagnetic"}, "notes_on_the_results": {"notes": ["On their own k-mesh, these sums have 0.70 states per eV and atom at the Fermi level.", "The remaining notes are on the crystal's structure and ground state.", "In its magnetic order, a distortion strains the crystal by up to 0.4%, which is averaged out in the structure that is given."]}, "run_times": {"this_property": ["r²SCAN single point with band energies, 3 runs (8 atoms, 864 k-points, spin-polarised): from 28 s (bands at 213 k-points) to 58 s (bands at 320 k-points) on 16 vCPUs (Intel Xeon), summing to 1.9 min.", "BoltzTraP2, band interpolation and Boltzmann transport, 2 runs (8 atoms, 8 bands): 4 s (98 irreducible k-points) and 5 s (213 irreducible k-points) on 4 vCPUs (AMD EPYC).", "Together these used 32 vCPU-minutes."]}}